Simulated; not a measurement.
{"formula": "TiNiPdPt", "space_group": "I-4m2", "property": "plasma frequency and Fermi velocity", "method": {"name": "r²SCAN", "program": "The DFT code and BoltzTraP2 26.3.1", "known_error": "In our tests on 28 metals, its plasma frequencies missed the measured ones by 13% in the median and were mostly too high, most of all in the magnets Fe and FeSn, at 1.7 and 2.6 times the measured."}, "notes": ["BoltzTraP2 interpolated the bands from 840 irreducible k-points. The sums over the Fermi surface are at 300 K, without spin–orbit coupling. The plasma frequency is Drude's, unscreened. All electrons are taken to have one mean free path λ, which isn't calculated. Correlations that make electrons heavier are left out.", "These are the figures of the magnetic order that is given, and can change much with that order."], "caution": "The crystal's structure or ground state is in some doubt; see the notes after the results.", "values": {"plasma_frequency_eV": 3.83, "rms_fermi_velocity_1e5_m_per_s": 3.73, "resistivity_times_mean_free_path_1e-16_ohm_m2": 14.7, "lowest_plasma_frequency_eV": 3.56, "highest_plasma_frequency_eV": 4.31, "resistivity_times_mean_free_path_along_best_axis_1e-16_ohm_m2": 13.5, "resistivity_times_mean_free_path_along_worst_axis_1e-16_ohm_m2": 15.4, "spin_polarisation_of_current_percent": 7}, "structure": {"cell": {"a": 3.762, "c": 7.85}, "sites": [["Ti", "2a", 0, 0, 0], ["Ni", "2c", 0, 0.5, 0.25], ["Pd", "2d", 0, 0.5, 0.75], ["Pt", "2b", 0, 0, 0.5]], "relaxed_in": "r²SCAN", "starting_structure": "a calculated one from the Alexandria database"}, "ground_state": {"method": "r²SCAN", "program": "dft", "energy_above_hull_meV_per_atom": 87, "magnetic_order": "ferromagnetic", "kind_of_order_is_decided_in_this_method": false}, "notes_on_the_results": {"notes": ["The plasma frequency is 3.56 eV in the ab plane and 4.31 along c, with a root mean square of 3.83.", "The resistivity times λ is 15.4 × 10⁻¹⁶ Ω m² in the ab plane and 13.5 along c, with a harmonic mean of 14.7.", "The mean plasma frequency is 2.80 eV for the majority spin and 2.61 eV for the minority spin, which add in squares. In these sums the two spins have 0.17 and 0.39 states per eV and atom, with root-mean-square velocities of 4.89 and 3.06 × 10⁵ m/s. With one relaxation time, the current's spin polarisation is 7%, in favour of the majority spin.", "The remaining notes are on the crystal's structure and ground state.", "The magnetic order is undecided, since the lowest states are too close to rank with confidence. DFT often gives a metal weak moments that the real one lacks, so this one's may not be real."]}, "run_times": {"this_property": ["r²SCAN single point with band energies, 5 runs (4 atoms, 3,888 k-points, spin-polarised): from 15 s to 25 s (both of those: bands at 320 k-points) on 16 vCPUs, summing to 1.7 min.", "BoltzTraP2, band interpolation and Boltzmann transport, 3 runs (4 atoms, 8 bands): from 10 s (163 irreducible k-points) to 15 s (840 irreducible k-points) on 4 vCPUs (Intel Xeon), summing to 37 s.", "Together these used 30 vCPU-minutes."]}}